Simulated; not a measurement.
{"formula": "CeAl3", "space_group": "P6_3/mmc", "property": "relaxed structure and formation energy", "method": {"name": "r²SCAN", "program": "dft", "known_error": "On alloys and other crystals with few anions or none in our tests, it missed measured formation enthalpies by 0.05 eV per atom and volumes by 1.5% on average."}, "notes": ["A learned potential took the relaxation's first steps, and DFT finished it. No distortion of lower symmetry was looked for, except any that an order of spins or orbitals brings, so the crystal may be unstable against one.", "The hull is built from a list of measured and predicted phases of these elements, in the same method. Most of those were relaxed by a learned potential and then loosely by DFT, which in a few left the potential's cell as it was.", "The states at the Fermi level are averaged over about 0.1 eV.", "The formation energy is relative to fcc Ce and fcc Al.", "The relaxed crystal is itself among the listed phases, one from the Materials Project.", "r²SCAN leaves the 4f electron of trivalent Ce at the Fermi level, which can make an insulator a metal. A partly filled 4f shell has several states in r²SCAN, and a calculation can end in one that is up to 0.1 eV per atom above the lowest.", "r²SCAN can give a metal moments that are too large, or that the real one lacks, and can choose the wrong order.", "The moment on Ce is the spin alone, without the orbital moment, which opposes the spin and is usually larger."], "caution": "Some of these results are doubtful; see the notes after them.", "structure": {"cell": {"a": 6.541, "c": 4.581}, "sites": [["Ce", "2c", "1/3", "2/3", 0.25], ["Al", "6h", 0.8598, 0.7196, 0.25]], "relaxed_in": "r²SCAN", "before_relaxation": {"source": "a calculated one from the Materials Project", "space_group": "P6_3/mmc", "cell": {"a": 6.516, "c": 4.607}, "sites": [["Ce", "2c", "1/3", "2/3", 0.25], ["Al", "6h", 0.86, 0.72, 0.25]]}}, "values": {"formation_energy_eV_per_atom": -0.452, "energy_above_hull_meV_per_atom": 0, "cohesive_energy_eV_per_atom": 4.14, "band_gap_eV": 0.0, "states_at_fermi_level_per_eV_per_atom": 0.8, "unenhanced_sommerfeld_coefficient_mJ_per_K2_per_mol_of_atoms": 1.88, "density_g_per_cm3": 4.33, "volume_Å3_per_atom": 21.21, "magnetic_order": "antiferromagnetic", "kind_of_order_is_decided_in_this_method": false, "net_moment_μB_per_formula_unit": 0.0, "dimensions_of_bonding": 3, "is_polar": false, "nearest_neighbours_Å": {"Al–Al": 2.75, "Ce–Al": 3.17}, "neighbours": {"Ce": "12 Al (6 at 3.17 and 6 at 3.28 Å) [distorted anticuboctahedron]", "Al": "6 Al (2 at 2.75 and 4 at 2.79 Å) and 4 Ce (2 at 3.17 and 2 at 3.28 Å)"}, "lowest_mixture_of_other_formulas": [{"formula": "Ce3Al11", "space_group": "Immm", "share_of_atoms": 0.7, "formation_energy_eV_per_atom": -0.395, "structure_is_from": "the Materials Project"}, {"formula": "CeAl2", "space_group": "Fd-3m", "share_of_atoms": 0.3, "formation_energy_eV_per_atom": -0.521, "structure_is_from": "the Materials Project"}], "energy_above_that_mixture_meV_per_atom": -19}, "measured": ["The measured Sommerfeld coefficient is 1620 mJ/K² per mole of formula units (quoted by Huang and Lu, arXiv:2004.12401, 2020).", "Measured: Sommerfeld coefficient 400 mJ/(K²·mol of atoms) (C_el/T below 0.1 K).", "Measured: Sommerfeld coefficient 400 mJ/(K²·mol of atoms).", "Measured: density 4.297 g/cm³ (X-ray density)."], "notes_on_the_results": {"notes": ["Learned potentials relaxed some other structures of this formula and put them higher, and DFT didn't calculate them, so one may still be lower. Of those with another symmetry than this one, the nearest is in space group R-3m, and is estimated to lie about 25 meV per atom higher.", "The magnetic order is undecided, since the lowest states are too close to rank with confidence.", "A distortion to a lower symmetry strains the crystal by up to 0.4% and shifts atoms by up to 0.02 Å, which is averaged out in the structure that is given."]}, "run_times": {"relaxation_and_ground_state": ["r²SCAN single point, 6 runs (8 atoms): from 9 s (324 k-points, light settings) to 63 s (704 k-points, spin-polarised) on 4 vCPUs (AMD EPYC), summing to 2.9 min.", "r²SCAN single point, 12 runs (spin-polarised): from 13 s (16 atoms, 180 k-points, light settings) to 2.6 min (16 atoms, 288 k-points) on 16 vCPUs, summing to 14 min.", "r²SCAN relaxation, 3 runs (spin-polarised): from 29 s (8 atoms, 288 k-points, 5 steps) to 2.5 min (16 atoms, 120 k-points, 4 steps) on 16 vCPUs (AMD EPYC), summing to 4.0 min.", "r²SCAN relaxation (16 atoms, 288 k-points, spin-polarised, 4 steps): 3.1 min on 32 vCPUs (Intel Xeon).", "r²SCAN single point with band energies (8 atoms, 576 k-points, bands at 216 k-points, spin-polarised): 73 s on 16 vCPUs (AMD EPYC).", "Together these used 6.9 vCPU-hours."]}}